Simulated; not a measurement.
{"formula": "LaPtAl5", "space_group": "P4/mmm", "property": "relaxed structure and formation energy", "method": {"name": "r²SCAN", "program": "dft", "known_error": "On alloys and other crystals with few anions or none in our tests, it missed measured formation enthalpies by 0.05 eV per atom and volumes by 1.5% on average. Its competing phases and elements may have used any of our builds. Put on one zero, their energies agreed within 0.13 meV per atom in nine of ten, but about one magnetic run in fifty ended in another state."}, "notes": ["A learned potential took the relaxation's first steps, and DFT finished it. No distortion of lower symmetry was looked for, except any that an order of spins or orbitals brings, so the crystal may be unstable against one.", "The values with spin–orbit coupling rest on a further run, with no atom moved. All the others leave it out.", "The hull is built from a list of measured and predicted phases of these elements, in the same method. Most of those were relaxed by a learned potential and then loosely by DFT, which in a few left the potential's cell as it was.", "In our tests the cohesive energies of 22 transition metals missed by 0.4 eV per atom on average, and a compound carries its elements' errors in proportion.", "The states at the Fermi level are averaged over about 0.1 eV.", "A label such as Al1 counts that element's sites, in the structure's order.", "The formation energy is relative to double hcp La, fcc Pt and fcc Al.", "Our list of phases has no other structure of this formula, so none was compared."], "values": {"formation_energy_eV_per_atom": -0.616, "energy_above_hull_meV_per_atom": 118, "cohesive_energy_eV_per_atom": 4.55, "band_gap_eV": 0.0, "states_at_fermi_level_per_eV_per_atom": 0.38, "unenhanced_sommerfeld_coefficient_mJ_per_K2_per_mol_of_atoms": 0.9, "density_g_per_cm3": 5.71, "volume_Å3_per_atom": 19.48, "magnetic_order": "none", "formation_energy_with_spin_orbit_eV_per_atom": -0.614, "band_gap_with_spin_orbit_eV": 0.0, "states_at_fermi_level_with_spin_orbit_per_eV_per_atom": 0.38, "dimensions_of_bonding": 3, "is_polar": false, "nearest_neighbours_Å": {"Pt–Al": 2.59, "Al–Al": 2.74, "La–Al": 3.09}, "neighbours": {"La": "12 Al (8 at 3.09 and 4 at 3.10 Å)", "Pt": "8 Al at 2.59 Å [cube]", "Al1": "8 Al at 3.09 Å and 4 La at 3.10 Å [cuboctahedron]", "Al2": "2 Pt at 2.59 Å, 7 Al (1 at 2.74, 2 at 3.09 and 4 at 3.10 Å) and 2 La at 3.09 Å"}, "shortest_distances_of_other_pairs_Å": {"La–Pt": 3.54}, "lowest_mixture_of_other_formulas": [{"formula": "LaPtAl6", "space_group": "P4/mmm", "share_of_atoms": 0.457, "formation_energy_eV_per_atom": -0.658, "structure_is_from": "Alexandria"}, {"formula": "La4Pt9Al24", "space_group": "P-1", "share_of_atoms": 0.352, "formation_energy_eV_per_atom": -0.968, "structure_is_by_analogy": true}, {"formula": "LaAl3", "space_group": "P6_3/mmc", "share_of_atoms": 0.191, "formation_energy_eV_per_atom": -0.481, "structure_is_from": "the Materials Project"}], "energy_above_that_mixture_meV_per_atom": 118}, "structure": {"cell": {"a": 4.386, "c": 7.088}, "sites": [["La", "1a", 0, 0, 0], ["Pt", "1b", 0, 0, 0.5], ["Al", "1c", 0.5, 0.5, 0], ["Al", "4i", 0, 0.5, 0.3069]], "relaxed_in": "r²SCAN", "before_relaxation": {"source": "a calculated one from the Alexandria database", "space_group": "P4/mmm", "cell": {"a": 4.405, "c": 7.105}, "sites": [["La", "1a", 0, 0, 0], ["Pt", "1b", 0, 0, 0.5], ["Al", "1c", 0.5, 0.5, 0], ["Al", "4i", 0, 0.5, 0.3057]]}}, "notes_on_the_results": {"notes": ["No moments survive from a start with parallel spins."]}, "run_times": {"relaxation_and_ground_state": ["The learned potential PET-MAD, first guess at the structure, which DFT may not use (7 atoms): 11 s on 4 vCPUs (AMD EPYC).", "r²SCAN single point, 4 runs (7 atoms): from 8 s (256 k-points, light settings) to 15 s (256 k-points, spin-polarised, light settings) on 4 vCPUs (Intel Xeon), summing to 47 s.", "r²SCAN relaxation (7 atoms, 294 k-points, 5 steps): 18 s on 4 vCPUs (Intel Xeon).", "r²SCAN relaxation (7 atoms, 640 k-points, 4 steps): 5 s on 16 vCPUs (AMD EPYC).", "r²SCAN single point with band energies (7 atoms, 384 k-points, bands at 165 k-points): 16 s on 4 vCPUs (Intel Xeon).", "r²SCAN single point with density of states (7 atoms, 128 k-points, 1,024-point k-mesh for the density of states): 16 s on 4 vCPUs (Intel Xeon).", "r²SCAN+SOC single point with density of states (7 atoms, 128 k-points, 1,024-point k-mesh for the density of states): 17 s on 16 vCPUs (Intel Xeon).", "Together these used 13 vCPU-minutes."]}}